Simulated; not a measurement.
{"formula": "Cu2Ga2Te3Se", "space_group": "C2", "property": "phonon spectrum", "method": {"name": "harmonic phonons by finite displacements in r²SCAN+rVV10", "program": "The DFT code for the forces and phonopy 4.13 for the dynamical matrices, with our own scripts for the force constants, their interpolation and the sums", "known_error": "In our tests of r²SCAN on insulators without moments, the highest optical frequency at Γ, without any longitudinal shift, was typically 1.3% from the measured one (91 crystals) and the entropy at 298 K 1.2% (62), with nine in ten within about 6 and 4%, but one soft polar mode was 30% too low. Those tests had phonopy's usual interpolation, and not this one, which hasn't been tested against measurement. It's least sure for the softest sound waves, which it can make too stiff or too soft, and so for the displacements, above all in layers, chains or molecules."}, "notes": ["The force constants are from frozen waves at 6 distinct wavevectors, on a superlattice that is at least 11 Å across.", "The LO–TO splitting is from Born charges and ε∞ found by perturbation theory with r²SCAN.", "The optical frequencies at Γ are without the shift of the longitudinal modes.", "The sums over the modes are given whether or not the crystal survives to each temperature, and leave out anharmonicity and thermal expansion.", "An instability between the calculated wavevectors could be missed, as could a weak one to a uniform strain.", "The Debye temperature is that of a Debye spectrum with the same mean frequency, and can lie far from the usual one, which rests on the sound waves.", "Wavevectors q are in the reciprocal axes of the conventional cell.", "The values leave out spin–orbit coupling.", "The remaining notes are on the crystal's structure and ground state.", "r²SCAN+rVV10 puts Cu's and Ag's filled d levels too high, so such a compound's gap is typically 0.6 to 1.1 eV too narrow, and can close.", "With spin–orbit coupling a gap in r²SCAN+rVV10 is usually too narrow, so it needn't be nearer the real one than the gap without."], "values": {"has_imaginary_modes": false, "highest_frequency_cm-1": 238, "optical_frequencies_at_gamma_cm-1": [59, 60, 78, 79, 82, 85, 146, 148, 150, 152, 160, 169, 173, 176, 194, 200, 206, 210, 214, 222, 227], "highest_longitudinal_frequency_at_gamma_cm-1": 238, "frequencies_at_zone_boundary_cm-1": {"q = (1/2, 1/2, 1/2)": [44, 45, 48, 48, 52, 56, 78, 79, 121, 126, 141, 147, 162, 168, 168, 173, 178, 193, 202, 209, 212, 218, 227, 229], "q = (1, 0, 0)": [50, 52, 53, 56, 60, 60, 65, 67, 98, 105, 153, 157, 160, 164, 169, 176, 179, 194, 202, 205, 213, 225, 231, 232], "q = (1, 0, 1/2)": [50, 53, 62, 64, 65, 71, 84, 84, 103, 112, 135, 139, 161, 162, 167, 172, 179, 194, 198, 203, 211, 226, 229, 230], "q = (1/2, 1/2, 0)": [50, 53, 62, 63, 65, 71, 84, 85, 103, 111, 134, 142, 157, 163, 170, 175, 178, 193, 199, 204, 215, 220, 225, 234], "q = (0, 0, 1/2)": [51, 54, 61, 64, 68, 68, 85, 86, 104, 107, 135, 142, 157, 163, 171, 174, 178, 194, 202, 203, 210, 223, 227, 231]}, "dispersion_cm-1": {"(ζ, 0, 0)": {"ζ = 0": [0, 0, 0, 59, 60, 79, 79, 82, 85, 146, 148, 150, 152, 160, 169, 174, 176, 196, 204, 206, 210, 215, 227, 232], "ζ = 1/4*": [16, 16, 27, 59, 60, 76, 77, 80, 83, 147, 150, 150, 153, 155, 171, 175, 176, 196, 203, 206, 211, 217, 228, 232], "ζ = 1/2*": [31, 31, 53, 58, 59, 70, 72, 74, 77, 139, 150, 154, 155, 157, 171, 176, 178, 195, 202, 205, 212, 221, 229, 232], "ζ = 3/4*": [43, 44, 56, 56, 64, 65, 67, 70, 80, 122, 152, 156, 159, 162, 170, 176, 179, 194, 202, 205, 213, 224, 231, 232], "ζ = 1": [50, 52, 53, 56, 60, 60, 65, 67, 98, 105, 153, 157, 160, 164, 169, 176, 179, 194, 202, 205, 213, 225, 231, 232]}, "(0, ζ, 0)": {"ζ = 0": [0, 0, 0, 59, 60, 78, 79, 82, 85, 146, 148, 150, 152, 160, 169, 173, 177, 194, 200, 207, 214, 217, 222, 234], "ζ = 1/4*": [32, 33, 51, 61, 64, 71, 77, 85, 86, 136, 139, 154, 156, 160, 167, 174, 177, 194, 199, 206, 216, 216, 223, 234], "ζ = 1/2*": [52, 53, 54, 56, 76, 78, 80, 81, 99, 122, 125, 147, 153, 165, 170, 176, 178, 193, 199, 205, 216, 219, 225, 234], "ζ = 3/4*": [51, 53, 57, 62, 63, 67, 70, 73, 105, 111, 136, 153, 154, 169, 169, 176, 179, 193, 201, 209, 210, 223, 228, 233], "ζ = 1": [50, 52, 53, 56, 60, 60, 65, 67, 98, 105, 153, 157, 160, 164, 169, 176, 179, 194, 202, 205, 213, 225, 231, 232]}, "(0, 0, ζ)": {"ζ = 0": [0, 0, 0, 59, 60, 78, 79, 82, 85, 146, 148, 150, 152, 160, 169, 173, 176, 196, 205, 206, 210, 218, 227, 228], "ζ = 1/8*": [16, 20, 30, 61, 62, 73, 79, 80, 87, 142, 145, 154, 155, 157, 169, 172, 177, 196, 205, 207, 209, 218, 227, 228], "ζ = 1/4*": [31, 38, 58, 63, 64, 69, 77, 78, 88, 133, 142, 148, 156, 161, 171, 172, 178, 195, 204, 206, 209, 220, 226, 230], "ζ = 3/8*": [43, 52, 59, 62, 69, 73, 81, 85, 88, 122, 138, 143, 157, 163, 172, 173, 178, 194, 203, 204, 210, 222, 227, 230], "ζ = 1/2": [51, 54, 61, 64, 68, 68, 85, 86, 104, 107, 135, 142, 157, 163, 171, 174, 178, 194, 202, 203, 210, 223, 227, 231]}}, "density_of_states": {"bin_width_cm-1": 20, "percent_of_modes": [0, 2, 14, 15, 5, 2, 7, 8, 18, 5, 14, 10]}, "mean_frequency_cm-1": 139, "mean_frequency_by_element_cm-1": {"Cu": 128, "Ga": 165, "Te": 122, "Se": 158}, "debye_temperature_of_the_mean_frequency_K": 267, "widest_gap_cm-1": 14, "branch_groups": [{"branches": 17, "range_cm-1": [0, 179], "kinetic_energy_percent": {"Te": 44, "Cu": 33, "Ga": 14}}, {"branches": 7, "range_cm-1": [193, 238], "kinetic_energy_percent": {"Ga": 53, "Te": 21, "Se": 21}}], "zero_point_energy_meV_per_atom": 25.8, "vibrational_free_energy_meV_per_atom": {"50 K": 25, "100 K": 19, "200 K": -4, "298 K": -39, "600 K": -190, "1000 K": -450}, "vibrational_entropy_J_per_K_mol_atoms": {"50 K": 5.8, "100 K": 15.3, "200 K": 29.5, "298 K": 38.8, "600 K": 55.8, "1000 K": 68.5}, "isochoric_heat_capacity_J_per_K_mol_atoms": {"50 K": 9.5, "100 K": 17.7, "200 K": 22.7, "298 K": 23.9, "600 K": 24.7, "1000 K": 24.8}, "isochoric_specific_heat_at_298_K_J_per_g_K": 0.262, "mean_on_site_force_constant_N_per_m": {"Cu": 71, "Ga": 131, "Te": 139, "Se": 136}, "rms_displacement_along_one_axis_at_298_K_Å": {"Cu": 0.124, "Ga": 0.105, "Te": 0.098, "Se": 0.099}, "rms_displacement_along_one_axis_at_0_K_Å": {"Cu": 0.051, "Ga": 0.045, "Te": 0.038, "Se": 0.042}, "rms_displacement_by_axis_at_298_K_Å": {"Cu": {"a": 0.123, "b": 0.123, "c": 0.125}, "Ga": {"a": 0.103, "b": 0.106, "c": 0.105}, "Te": {"a": 0.099, "b": 0.098, "c": 0.098}, "Se": {"a": 0.096, "b": 0.099, "c": 0.099}}}, "structure": {"cell": {"a": 13.085, "b": 5.904, "c": 5.892, "beta": 116.36}, "sites": [["Cu", "4c", 0.1189, 0, 0.8558], ["Ga", "4c", 0.1216, 0.4752, 0.3824], ["Te", "2a", 0, 0.7449, 0], ["Te", "4c", 0.2497, 0.736, 0.7633], ["Se", "2b", 0, 0.2322, 0.5]], "relaxed_in": "r²SCAN+rVV10", "starting_structure": "a calculated one from the Open Quantum Materials Database"}, "ground_state": {"method": "r²SCAN+rVV10", "program": "dft", "energy_above_hull_meV_per_atom": 12, "magnetic_order": "none"}, "notes_on_the_results": {"notes": ["For the interpolation, each force constant, apart from the dipoles' part, which is summed by Ewald's method, is shared among its pair's periodic images, with weights that fall as the seventh power of their distance, and the shares are then adjusted to meet Born and Huang's conditions of rotational invariance and zero stress. That leaves the modes at the superlattice's own wavevectors as they were calculated.", "The zone's boundary is listed only where a wave doubles the cell. The softest mode there has 59% of its kinetic energy on Te, 24% on Cu and 15% on Ga. Cu moves furthest.", "The dispersion's lines are in the reciprocal axes of the conventional cell, and run from Γ up to the wave that doubles the primitive cell. A point with * is interpolated, which is least sure for the lowest branches, and can make a real mode imaginary, or an imaginary one real. At ζ = 0 the longitudinal modes have their shift for that direction."]}, "run_times": {"this_property": ["r²SCAN+rVV10 single point, 114 runs: from 17 s (8 atoms, 256 k-points) to 81 s (16 atoms, 128 k-points) on 16 vCPUs (AMD EPYC), summing to 72 min.", "r²SCAN DFPT permittivity and Born charges with their ground state (8 atoms, 200 k-points, further k-points of its own for the field's response): 2.8 min on 16 vCPUs (AMD EPYC).", "phonopy, phonon spectrum and thermal properties from given force constants (8 atoms): 2 s on 4 vCPUs (Intel Xeon).", "phonopy, phonon spectrum and thermal properties from given force constants (8 atoms): 16 s on 1 vCPU (Intel Xeon).", "phonopy, phonon density of states from given force constants (8 atoms): 6 s on 1 vCPU (Intel Xeon).", "phonopy, phonon dispersion from given force constants (8 atoms): 1 s on 1 vCPU (Intel Xeon).", "Together these used 20 vCPU-hours."]}}